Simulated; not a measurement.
{"formula": "Hf2Fe2Al", "space_group": "Cmmm", "property": "magnetic ordering temperature, exchange couplings and magnons", "method": {"name": "r²SCAN linear response, with a classical Monte Carlo", "program": "The DFT code and UppASD 6.0.2"}, "notes": ["These values belong to the calculated collinear order, which may well not be the real one, and another order would have others.", "The spins are turned slightly, with all the electrons free to relax, and the energy is mapped on E = −Σ J e·e over pairs of unit vectors, so a positive J favours parallel spins.", "The Curie–Weiss temperature is much rougher than an ordering temperature, and can have the wrong sign where couplings compete.", "A coupling's neighbours are the number of such pairs that an atom of its first site has, on average.", "The values leave out spin–orbit coupling.", "The remaining notes are on the crystal's structure and ground state.", "r²SCAN puts the magnetic metals Cr, Fe and Co too low in energy beside many of their compounds, so one that has been made can seem unstable, most of all where that element is among its competing phases.", "r²SCAN can give a metal moments that are too large, or that the real one lacks, and can choose the wrong order."], "caution": "Some of these results are doubtful; see the notes after them.", "structure": {"cell": {"a": 3.59, "b": 13.595, "c": 3.391}, "sites": [["Hf", "4i", 0, 0.1263, 0], ["Fe", "4j", 0, 0.3041, 0.5], ["Al", "2c", 0.5, 0, 0.5]], "relaxed_in": "r²SCAN", "starting_structure": "a guess, made by putting other elements into a structure that a learned potential had relaxed, and scaling its cell"}, "values": {"curie_temperature_K": 796, "mean_field_temperature_K": 1330, "curie_weiss_temperature_K": 1330, "model_keeps_the_order": true, "magnon_bandwidth_meV": 828, "spin_wave_stiffness_meV_Å2": 446, "exchange_stiffness_pJ_per_m": 7.0, "mean_spins_with_what_they_induce_μB": {"Fe": 1.63}, "chief_couplings": [{"pair": "Fe–Fe", "distance_Å": 2.32, "neighbours": 2, "J_meV": 94.0}, {"pair": "Fe–Fe", "distance_Å": 3.39, "neighbours": 2, "J_meV": 62.7}, {"pair": "Fe–Fe", "distance_Å": 3.59, "neighbours": 2, "J_meV": 14.7}, {"pair": "Fe–Fe", "distance_Å": 4.11, "neighbours": 4, "J_meV": -13.9}, {"pair": "Fe–Fe", "distance_Å": 5.33, "neighbours": 1, "J_meV": 11.9}, {"pair": "Fe–Fe", "distance_Å": 5.58, "neighbours": 2, "J_meV": 8.1}, {"pair": "Fe–Fe", "distance_Å": 6.53, "neighbours": 4, "J_meV": 4.9}, {"pair": "Fe–Fe", "distance_Å": 6.78, "neighbours": 2, "J_meV": 6.6}]}, "ground_state": {"method": "r²SCAN", "program": "dft", "energy_above_hull_meV_per_atom": 190, "magnetic_order": "ferromagnetic"}, "notes_on_the_results": {"notes": ["In this calculation it is a metal. The moment on Hf (0.36 μB) counts as induced, and not as a spin. Induced moments are by Hirshfeld's partitioning.", "All of one atom's couplings add up to: Fe +343 meV. The model fades them out between 12 and 24 Å, and each sum is of the faded ones, though the chief couplings are given whole.", "In the model this order is stable against every small turn, so no spiral, canting or other order lies lower.", "In one direction its order has next to no stiffness, since its layers or chains are hardly coupled or since couplings cancel, and a lone layer or chain of such spins never quite orders. So the Monte Carlo's figure is only an estimate: the temperature at which the order spreads across the finite sample that was simulated, or across one of its layers. Whether and where the real crystal orders would depend on its anisotropy and on quantum fluctuations, which are left out.", "The magnons are from linear spin-wave theory without anisotropy. Their stiffness is the geometric mean of three principal values that run from 110 to 1200 meV Å². The higher magnons would be broadened by the electrons' spin flips.", "The response is on a k-mesh of 1,280 points, with a smearing of 0.1 eV.", "A metal's distant couplings converge slowly. In our test on 142 metals of up to 16 atoms, by the force theorem, a k-mesh 1.5 times as fine, with the couplings faded out by 36 Å, changed the mean-field temperature by a median 1%. It changed those stiffnesses and magnon speeds that we would give as values by a median 3%, and one in ten by over 14%, and it reversed the order's stability against small turns in 9 of the metals."]}, "run_times": {"this_property": ["r²SCAN single point (5 atoms, 160 k-points, spin-polarised, light settings): 9 s on 4 vCPUs (AMD EPYC).", "r²SCAN single point with exchange couplings (5 atoms, 1,280 k-points, spin-polarised): 9.1 min on 4 vCPUs (Intel Xeon).", "UppASD, classical Heisenberg Monte Carlo temperature scan with the model's ground state and spin waves (2 spins and 1,400 couplings per cell, supercells of some thousands of spins): 5.4 min on 4 vCPUs (AMD EPYC).", "Together these used 59 vCPU-minutes."]}}